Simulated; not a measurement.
{"formula": "Sr3AgAl3", "space_group": "C2/m", "property": "Bader charges", "method": {"name": "r²SCAN, with Bader's analysis of the density", "program": "our DFT code", "known_error": "In our tests on over 100 crystals, our DFT code's and VASP's mean charges of an element differed by 0.01 e in the median, and by about 0.3 e at most, in perchlorates, where our DFT code's match a calculation with all the electrons."}, "notes": ["Sites are numbered by element in the order of the structure's list, and are given only where an element's atoms differ by 0.05 e or more.", "A Bader charge is not an oxidation state: in a salt it's usually smaller, and in an alloy it also counts how the atoms share the space.", "Our own script averages the atoms' charges, and gives any maximum of the density on a bond between two like atoms of a non-metal or metalloid to those atoms.", "Electrons between the atoms, as in an electride, count as an atom's unless the density has a maximum there."], "values": {"mean_charges_e": {"Sr": 1.28, "Ag": -1.3, "Al": -0.85}, "charges_of_unlike_sites_e": {"Sr1": 1.27, "Sr2": 1.26, "Sr3": 1.32, "Al1": -0.23, "Al2": -0.99, "Al3": -1.33}, "mean_basin_volumes_Å3": {"Sr": 22.8, "Ag": 32.6, "Al": 35.6}}, "structure": {"cell": {"a": 11.318, "b": 4.949, "c": 15.75, "beta": 109.62}, "sites": [["Sr", "4i", 0.0267, 0, 0.2674], ["Sr", "4i", 0.1812, 0, 0.5758], ["Sr", "4i", 0.3439, 0, 0.8829], ["Ag", "4i", 0.3496, 0, 0.0993], ["Al", "4i", 0.0932, 0, 0.9623], ["Al", "4i", 0.3282, 0, 0.2655], ["Al", "4i", 0.4853, 0, 0.58]], "relaxed_in": "r²SCAN", "starting_structure": "a calculated one from the Alexandria database"}, "ground_state": {"method": "r²SCAN", "program": "our DFT code", "energy_above_hull_meV_per_atom": 75, "magnetic_order": "none"}, "run_times": {"this_property": ["Our DFT code, r²SCAN single point with Bader charges (14 atoms, 240 k-points): 15 s on 16 vCPUs (Intel Xeon)."]}}